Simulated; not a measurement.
{"formula": "La4Pt3", "space_group": "R-3c", "property": "relaxed structure and formation energy", "method": {"name": "r²SCAN", "program": "our DFT code", "known_error": "On alloys and other crystals with few anions or none in our tests, it missed measured formation enthalpies by 0.05 eV per atom and volumes by 1.5% on average. Its competing phases and elements may have used any of our builds. Put on one zero, their energies agreed within 0.13 meV per atom in nine of ten, but about one magnetic run in fifty ended in another state."}, "notes": ["A learned potential took the relaxation's first steps, and DFT finished it. No distortion of lower symmetry was looked for, except any that an order of spins or orbitals brings, so the crystal may be unstable against one.", "The values with spin–orbit coupling rest on a further run, with no atom moved. All the others leave it out. In our tests on six compounds, our DFT code and VASP differed by 0.01 eV per atom on average in the coupling's effect on the formation energy.", "The hull is built from a list of measured and predicted phases of these elements, in the same method. Most of those were relaxed by a learned potential and then loosely by DFT, which in a few left the potential's cell as it was.", "In our tests the cohesive energies of 22 transition metals missed by 0.4 eV per atom on average, and a compound carries its elements' errors in proportion.", "The states at the Fermi level are averaged over about 0.1 eV.", "A label such as La1 counts that element's sites, in the structure's order.", "The formation energy is relative to double hcp La and fcc Pt."], "values": {"formation_energy_eV_per_atom": -1.126, "energy_above_hull_meV_per_atom": 0, "cohesive_energy_eV_per_atom": 5.81, "band_gap_eV": 0.0, "states_at_fermi_level_per_eV_per_atom": 0.82, "unenhanced_sommerfeld_coefficient_mJ_per_K2_per_mol_of_atoms": 1.94, "density_g_per_cm3": 9.7, "volume_Å3_per_atom": 27.89, "magnetic_order": "none", "formation_energy_with_spin_orbit_eV_per_atom": -1.094, "band_gap_with_spin_orbit_eV": 0.0, "states_at_fermi_level_with_spin_orbit_per_eV_per_atom": 0.81, "dimensions_of_bonding": 3, "is_polar": false, "nearest_neighbours_Å": {"La–Pt": 2.86}, "neighbours": {"La1": "6 Pt at 3.12 Å and 8 La (2 at 3.80 and 6 at 3.96 Å)", "La2": "5 Pt (2 at 2.86, 2 at 3.11 and 1 at 3.52 Å) and 10 La at 3.68 to 4.11 Å", "Pt": "7 La (6 at 2.86 to 3.12 and 1 at 3.52 Å)"}, "lowest_mixture_of_other_formulas": [{"formula": "LaPt", "space_group": "Cmcm", "share_of_atoms": 0.643, "formation_energy_eV_per_atom": -1.273, "structure_is_from": "the Materials Project"}, {"formula": "La7Pt3", "space_group": "P6_3mc", "share_of_atoms": 0.357, "formation_energy_eV_per_atom": -0.844, "structure_is_from": "the Materials Project"}], "energy_above_that_mixture_meV_per_atom": -6}, "structure": {"cell": {"a": 13.341, "c": 7.6}, "sites": [["La", "6b", 0, 0, 0], ["La", "18e", 0.4491, 0, 0.25], ["Pt", "18e", 0.1851, 0, 0.25]], "relaxed_in": "r²SCAN", "before_relaxation": {"source": "a calculated one from the Alexandria database", "space_group": "R-3c", "cell": {"a": 13.336, "c": 7.63}, "sites": [["La", "6b", 0, 0, 0], ["La", "18e", 0.4478, 0, 0.25], ["Pt", "18e", 0.1851, 0, 0.25]]}}, "notes_on_the_results": {"notes": ["Another structure of this formula, one from our own calculations in space group I-43d, lies 12 meV per atom above the crystal.", "The relaxed crystal is itself among the listed phases, one from Alexandria.", "No lower state came from starting with parallel or opposed spins."]}, "run_times": {"relaxation_and_ground_state": ["The learned potential PET-MAD, first guess at the structure, which DFT may not use (14 atoms): 11 s on 4 vCPUs (Intel Xeon).", "Our DFT code, r²SCAN single point, 10 runs (14 atoms): from 15 s (5×5×5 k-mesh, light settings) to 1.7 min (5×5×5 k-mesh, spin-polarised, light settings) on 4 vCPUs, summing to 8.2 min.", "Our DFT code, r²SCAN single point, 9 runs (spin-polarised, light settings): from 8 s to 53 s (both of those: 14 atoms, 5×5×5 k-mesh) on 16 vCPUs, summing to 4.1 min.", "Our DFT code, r²SCAN relaxation (14 atoms, 5×5×5 k-mesh, 5 steps): 26 s on 4 vCPUs (AMD EPYC 9R45).", "Our DFT code, r²SCAN single point with band energies (14 atoms, 108 k-points, bands at 80 k-points): 18 s on 16 vCPUs (AMD EPYC).", "Our DFT code, r²SCAN single point with density of states (14 atoms, 4×4×4 k-mesh, 8×8×8 k-mesh for the density of states): 1.9 min on 4 vCPUs (AMD EPYC 7R43).", "Our DFT code, r²SCAN+SOC single point with density of states (14 atoms, 4×4×4 k-mesh, 8×8×8 k-mesh for the density of states): 2.9 min on 4 vCPUs (Intel Xeon 6975P-C).", "Together these used 2.1 vCPU-hours."]}}